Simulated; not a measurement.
{"formula": "Cd4Te3Se", "space_group": "P-43m", "property": "surface energy and band edges", "of": {"face": "(1 1 0)", "terminations": ["Cd, with 2 Te at 0.08 Å beneath it as cut", "Cd2TeSe, with Cd at 2.18 Å beneath it as cut"]}, "method": {"name": "r²SCAN+rVV10 on a slab, with HSE06 for the band edges that are marked so", "program": "dft", "known_error": "In our tests on ten faces, ionisation energies were on average 0.4 eV off in HSE06 and 0.8 in r²SCAN, and up to 1.1 and 1.7 too low (MgO), and seven faces' affinities 0.3 and 0.4 eV off on average, and up to 0.9 and 1.2; the surface energy is untested."}, "notes": ["The cut breaks 5.2 Cd–Te (2.81 Å) and 1.7 Cd–Se (2.68 Å) bonds per nm², for the two new faces together.", "The slab's two sides differ, so its energy and stress are their means, and any pair of numbers is in the order of the terminations.", "The slab is bare and stoichiometric. A learned potential (PET-OMat) chose its cut and starting positions, from which r²SCAN+rVV10 relaxed it, with its middle held. A reconstruction may have been missed.", "The remaining notes are on the crystal's structure and ground state.", "Without spin–orbit coupling, a narrow gap in r²SCAN+rVV10 of a compound of Sb, Te, Hg or Tl can be too wide as well as too narrow.", "With spin–orbit coupling a gap in r²SCAN+rVV10 is usually too narrow, so it needn't be nearer the real one than the gap without."], "structure": {"cell": {"a": 6.414}, "sites": [["Cd", "4e", 0.2409, 0.2409, 0.2409], ["Te", "3c", 0, 0.5, 0.5], ["Se", "1a", 0, 0, 0]], "relaxed_in": "r²SCAN+rVV10", "starting_structure": "an ordered model of a disordered alloy, made by putting other elements into a structure from the Materials Project or the Crystallography Open Database and relaxing it with the learned potential PET-OMat", "slab": {"atoms": 40, "thickness_A": 22.7, "surface_cell": {"a": 6.41, "b": 9.07, "gamma": 90.0}}}, "values": {"mean_surface_energy_J_per_m2": 0.38, "ionisation_energy_eV": [5.63, 5.57], "electron_affinity_eV": [4.61, 4.55], "ionisation_energy_hse06_eV": [5.87, 5.8], "electron_affinity_hse06_eV": [4.43, 4.36], "mean_tensile_surface_stress_averaged_over_directions_N_per_m": 0.3, "outer_atoms_move_out_from_slab_middle_A": [{"Cd": -0.67}, {"Cd": -0.53, "Te": 0.28, "Se": 0.06}]}, "ground_state": {"method": "r²SCAN+rVV10", "program": "dft", "energy_above_hull_meV_per_atom": 11, "magnetic_order": "none"}, "notes_on_the_results": {"notes": ["The values leave out spin–orbit coupling, which takes the crystal's gap from 1.02 to 0.79 eV, and can move both band edges."]}, "run_times": {"this_property": ["The learned potential PET-OMat, first guess at the structure, which DFT may not use (8 atoms): 13 s on 4 vCPUs (Intel Xeon).", "The learned potential PET-OMat, screening and relaxations of candidate slabs, 3 runs (at most 128 atoms): from 31 s (1 face) to 3.5 min (9 faces) on 16 vCPUs (AMD EPYC), summing to 4.9 min.", "r²SCAN+rVV10 single point, 12 runs: from 7 s (8 atoms, 4×4×4 k-mesh) to 2.6 min (40 atoms, 12 k-points, cell with vacuum) on 4 vCPUs, summing to 13 min.", "r²SCAN+rVV10 single point, 6 runs (cell with vacuum): from 27 s (24 atoms, 16 k-points) to 3.7 min (48 atoms, 36 k-points) on 16 vCPUs, summing to 11 min.", "r²SCAN+rVV10 relaxation in a fixed cell, 5 runs (cell with vacuum): from 26 s (24 atoms, 6 k-points, 4 steps) to 4.2 min (96 atoms, 4 k-points, 6 steps) on 16 vCPUs, summing to 6.2 min.", "r²SCAN+rVV10 relaxation in a fixed cell (64 atoms, 4 k-points, cell with vacuum, 11 steps): 11 s on one H100 GPU.", "r²SCAN+rVV10 single point with band energies, 3 runs (cell with vacuum): from 47 s (24 atoms, 16 k-points, bands at 13 k-points) to 9.1 min (96 atoms, 6 k-points, bands at 12 k-points) on 16 vCPUs (AMD EPYC), summing to 11 min.", "r²SCAN+rVV10 single point with band energies, 2 runs (8 atoms, bands at 1 k-point): 8 s (54 k-points) and 16 s (32 k-points) on 4 vCPUs.", "HSE06 single point (8 atoms, 54 k-points): 16 s on 16 vCPUs (AMD EPYC).", "HSE06 single point, 2 runs (4 k-points, cell with vacuum): 3.1 min (16 atoms) and 10 min (24 atoms) on 16 vCPUs (AMD EPYC).", "HSE06 single point, out of memory (64 atoms, 4 k-points, cell with vacuum): 50 s on 16 vCPUs (AMD EPYC).", "Together these used 14 vCPU-hours and 11 s of an H100.", "These runs were for 4 cuts of its faces together."]}}